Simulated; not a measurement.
{"material": "amorphous Ta₈₅La₁₅ oxide", "nominal_atomic_percent": {"La": 4.48, "O": 70.15, "Ta": 25.37}, "how_its_cells_were_made": "The learned potential PET-MAD-S 1.6 cooled 6 melts of about 100 atoms (starting temperature 4100 to 4400 K) at 91 to 98 K/ps, with its pressure corrected to DFT's, to 45% of their starting temperature, and then to 300 K in a few ps. VASP, in r²SCAN+rVV10 without spin, then relaxed each glass's atoms and volume at 0 K. Springs kept the hot anions from pairing. So fast a quench leaves more disorder than a real glass has, and the composition may really crystallise or unmix.", "cell": "Number 6 of 6. One cell's values scatter about the glass's.", "atoms_in_the_cell": {"La": 4, "O": 71, "Ta": 26}, "structure": {"method": "A learned potential's quench, last relaxed in r²SCAN+rVV10 by our DFT code.", "cubic_cell_side_angstrom": 11.26, "positions_angstrom": {"La": [[1.25, 8.06, 0.59], [8.82, 4.68, 1.91], [7.32, 9.73, 7.98], [4.07, 7.56, 8.64]], "O": [[0.2, 8.25, 4.66], [0.77, 3.43, 3.52], [7.69, 9.25, 1.48], [2.93, 0.06, 10.04], [2.31, 8.73, 7.1], [7.85, 10.99, 10.19], [0.9, 9.02, 9.67], [6.54, 7.45, 7.85], [4.95, 9.63, 6.81], [3.32, 8.64, 10.56], [7.44, 10.2, 5.38], [10.59, 1.89, 5.74], [6.87, 1.66, 8.54], [1.09, 10.71, 5.23], [3.38, 3.8, 3.74], [10.34, 2.73, 1.59], [5.45, 9.54, 9.48], [8.0, 5.28, 8.7], [8.43, 6.39, 6.1], [4.56, 4.52, 0.73], [0.11, 0.76, 2.72], [7.85, 1.58, 6.26], [7.75, 8.15, 10.27], [8.54, 2.05, 3.83], [3.18, 5.42, 9.73], [5.67, 6.09, 9.98], [7.24, 3.93, 6.13], [3.62, 11.09, 4.36], [3.26, 7.42, 1.95], [6.44, 3.35, 10.63], [5.45, 0.71, 10.87], [0.04, 11.06, 7.65], [6.26, 11.02, 3.25], [9.62, 3.75, 7.32], [1.25, 2.39, 11.13], [2.68, 0.12, 7.21], [2.55, 1.5, 2.54], [4.48, 9.89, 1.4], [0.19, 4.1, 9.43], [5.31, 5.91, 6.13], [3.43, 3.0, 9.87], [8.97, 2.49, 9.94], [3.02, 8.48, 4.74], [4.72, 5.8, 3.64], [8.67, 8.13, 4.06], [2.02, 5.98, 4.34], [10.82, 5.98, 2.48], [1.82, 4.29, 1.29], [2.09, 1.73, 5.06], [1.46, 2.21, 7.88], [5.64, 4.13, 8.15], [2.03, 9.78, 2.52], [9.67, 4.36, 4.35], [9.4, 9.04, 6.74], [4.37, 3.4, 5.83], [7.29, 6.21, 1.0], [7.89, 1.62, 1.08], [11.13, 6.01, 5.63], [5.59, 1.37, 5.38], [0.89, 6.05, 10.92], [5.68, 8.42, 3.47], [8.76, 10.93, 3.33], [6.79, 4.24, 2.82], [0.11, 7.64, 7.25], [2.8, 6.12, 6.66], [9.2, 5.24, 10.78], [9.56, 9.45, 9.28], [5.05, 2.29, 2.87], [9.81, 11.05, 0.77], [4.49, 1.69, 7.84], [10.2, 8.35, 0.5]], "Ta": [[7.32, 0.61, 4.55], [7.54, 6.34, 10.48], [9.39, 1.05, 2.09], [1.07, 2.58, 1.72], [8.92, 9.51, 11.23], [3.95, 2.0, 4.37], [4.93, 4.3, 10.06], [7.33, 9.32, 3.31], [0.27, 5.15, 3.91], [4.35, 10.24, 10.79], [6.09, 2.51, 7.06], [1.69, 4.47, 10.59], [3.86, 8.79, 2.86], [3.81, 5.2, 5.19], [9.06, 3.09, 5.64], [9.58, 4.03, 9.24], [7.13, 1.45, 10.52], [3.37, 10.01, 6.08], [9.8, 7.69, 5.55], [2.95, 1.48, 8.8], [5.01, 4.23, 2.51], [1.66, 0.04, 3.51], [1.51, 7.38, 5.82], [0.85, 1.05, 6.46], [6.97, 5.8, 7.08], [11.1, 9.28, 8.26]]}}, "density": {"method": "The volume that VASP's r²SCAN+rVV10 gave after the learned potential's quench.", "known_error": "It was 4% from the measured density (root mean square) in 45 oxide glasses and dense films.", "g_per_cm3": 7.44}, "thermal_conductivity": {"method": "Calculated by the harmonic theory of Allen and Feldman, in r²SCAN+rVV10 without spin, by our plane-wave PAW DFT code. That relaxed the cell's atoms again at its volume, to 0.003 eV/Å, and found its force constants by perturbation theory, at 500 eV and Γ. They were interpolated to 4×4×4 wavevectors, with the long-ranged forces of the Born charges. A mode's diffusivity sums its couplings to the others by the heat flux, and we gave that sum's delta function a Gaussian's standard deviation of 1.1 meV, which is four spacings of the lower half of the modes. The modes have Bose–Einstein statistics, and the structure is frozen at every temperature. Anharmonicity, the long free paths of sound waves, any electrons' heat and a film's interfaces are left out.", "known_error": "It usually reads low, and it failed its check on films. For about 55 bulk oxide glasses at room temperature, it gave a median 0.8 of the measured value, and 0.65 to 1.1 for eight in ten. About a quarter of those were measured as diffusivities, which we multiplied by our own heat capacities. For 19 oxide and nitride films the median was 0.8 too, but that range was 0.5 to 1.6, and it predicted the changes between one laboratory's films no better than assuming none. In–Zn and In–Ga–Zn oxides read 0.45 to 0.75, and no oxide of Hf or Zr could be checked. Other temperatures are nearly unchecked, and the cold values can be much lower still, as Si₃N₄'s was at 100 K.", "at_300_k_w_per_m_k": 0.643, "along_x_y_and_z_at_300_k_w_per_m_k": [0.728, 0.562, 0.638], "by_temperature_w_per_m_k": {"100 K": 0.341, "150 K": 0.453, "200 K": 0.536, "250 K": 0.597, "300 K": 0.643, "400 K": 0.703, "500 K": 0.738, "600 K": 0.76}}, "dielectric_response": {"method": "Perturbation theory in r²SCAN+rVV10 by our DFT code, on a shifted 2×2×2 mesh, with the ions' part from the harmonic modes at Γ. One soft mode can dominate that part in a cell.", "known_error": "These weren't themselves checked against measurements. In 356 oxide cells both constants were a median 2% above those of a method in VASP, whose static constant erred by about 25% against measured oxides. That one was 1.6 to 1.8 times too high for five of nine films with much La or Zr, and only 0.4 to 0.6 of the four highest measured constants, those of Nb₂O₅, SrTa₂O₆, LaLuO₃ and a bismuth borate.", "electronic_dielectric_constant": 4.18, "static_dielectric_constant": 18.7, "mean_born_charges_e": {"La": 4.65, "O": -2.4, "Ta": 5.83}}, "run_times": ["r²SCAN+rVV10 relaxation, perturbation theory with a field and Allen–Feldman sums in our DFT code (101 atoms): 655 s on 16 vCPUs (AMD EPYC)."]}